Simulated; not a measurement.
{"formula": "La2AgZn3Al4", "space_group": "P-4m2", "property": "optical response and colour of a metal", "method": {"name": "r²SCAN", "program": "dft", "known_error": "In our tests on 21 metals, its reflectance near 633 nm missed the measured one by 4 percentage points in the median, but by 19 to 28 in copper, TiN and AuAl₂, and in an earlier test by 38 in VN."}, "notes": ["The spectrum is that of independent particles, without local fields or spin–orbit coupling. The free electrons' damping isn't calculated, but taken as 0.1 eV. The transitions between bands are smeared by 0.1 eV, and their lifetimes, which would smooth peaks and dips, are left out.", "A reflectance is a flat surface's at normal incidence, and the colour is that of its mirror reflection in daylight. They and ε are means over polarisations. The film is free-standing and has that mean ε, and the sunlight is AM1.5G. The sphere is far smaller than the wavelength, and a value for a range is a mean over photon energy.", "r²SCAN misplaces the f levels of La, so the transitions from or to them are unreliable.", "The lowest plasmon is taken as the first energy at which ε₁ rises through zero with an ε₂ under 2, or under 5 if that zero is sharp. The strongest peak of energy loss can lie far higher. Over 8 eV ε₁ often grazes zero, so the plasmon can be many eV wide, and another zero could have counted. Its energy hasn't been tested against measurement."], "structure": {"cell": {"a": 4.337, "c": 10.768}, "sites": [["La", "2g", 0, 0.5, 0.2521], ["Ag", "1a", 0, 0, 0], ["Zn", "1b", 0.5, 0.5, 0], ["Zn", "2g", 0, 0.5, 0.6344], ["Al", "1c", 0.5, 0.5, 0.5], ["Al", "1d", 0, 0, 0.5], ["Al", "2g", 0, 0.5, 0.8687]], "relaxed_in": "r²SCAN", "starting_structure": "a calculated one from the Alexandria database"}, "values": {"unscreened_plasma_energy_of_free_electrons_eV": 4.51, "least_unscreened_plasma_energy_over_polarisations_eV": 4.07, "polarisation_of_plasmon_and_onset": "across c", "lowest_plasmon_eV": 12.88, "interband_onset_eV": null, "reflectance_percent": {"450 nm": 55, "550 nm": 57, "633 nm": 58, "650 nm": 58}, "permittivity_at_633_nm": {"ε1": -2.0, "ε2": 25}, "interband_ε2": {"0.5 eV": 42, "0.75 eV": 29, "1 eV": 24, "1.25 eV": 26, "1.5 eV": 26, "2 eV": 24, "3 eV": 15, "5 eV": 8.2}, "plasmonic_quality_−ε1/ε2_at_633_nm": 0.08, "colour_CIELAB": {"L*": 80, "a*": 0, "b*": 1, "C*": 1}, "sunlight_absorbed_by_an_opaque_piece_percent": 40, "daylight_through_a_10_nm_film_percent": 21, "width_of_hyperbolic_range_eV": 0.0, "absorption_of_a_small_sphere_in_water_um2_per_um3": {"400 to 700 nm": 14, "700 to 1350 nm": 5.5}, "mean_interband_ε2_from_800_to_2500_nm": 28}, "ground_state": {"method": "r²SCAN", "program": "dft", "energy_above_hull_meV_per_atom": 23, "magnetic_order": "none"}, "notes_on_the_results": {"notes": ["The free electrons' plasma energy is 4.51 eV (4.7 across c and 4.1 along c). The plasmon is given for light polarised across c, where the crystal conducts best. That polarisation's ε₁ first rises through zero at 1.02 eV, but with an ε₂ of 25 that is too damped to count as a plasmon. The lowest zero that is sharp, or has little loss, is the plasmon at 12.88 eV.", "For light polarised across c, the ε₂ of the transitions between bands is already over 1 at 0.3 eV, the lowest energy that is looked at, so no onset is given. A clear window, in which it stays under 1 just above the plasmon, is looked for only where the plasmon lies under 5 eV.", "At 633 nm, depending on the polarisation, it reflects 61% across c and 52% along c, a contrast of 9 points.", "The absorption of a small sphere of it in water has no strong, clear peak between 0.5 and 5 eV, but rises to 63 μm² per μm³ by 5 eV. The sphere's plasmon needs ε₁ near −3.5 and a small ε₂.", "From 1.02 eV to 1.89 eV, ε₁ is negative for one polarisation and positive for another, and that is the widest of several such stretches. But to count as hyperbolic it has to be larger in size than ε₂ in both, and no such range is 0.05 eV wide. Within that stretch it comes nearest at 1.32 eV, where ε is 5.6 + 29i across c and −6.0 + 23i along c."]}, "run_times": {"this_property": ["r²SCAN single point with independent-particle optics (10 atoms, 294 k-points, 147-point k-mesh for the optics, 129 bands, k·p interpolation between the k-points): 79 s on 4 vCPUs (AMD EPYC)."]}}